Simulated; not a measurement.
{"formula": "MgZnSe2", "space_group": "P3m1", "property": "point defect", "of": {"defect": "interstitial Se"}, "method": {"name": "r²SCAN+rVV10 supercell at one k-point, searched from several starting structures in PBEsol, corrected for its size, and set against HSE06's band edges", "program": "VASP 6.6.1, with our DFT code for the band edges and the permittivity, and pydefect 0.10.1 for the correction"}, "notes": ["Charges from +2 to −2 were calculated, in a supercell of 48 atoms whose images lie 10.6 Å apart. There, at one mean-value k-point, away from Γ, VASP relaxed 18 defect structures with PBEsol, and then, with r²SCAN+rVV10, the best at each charge that the defect held. A relaxation stops, often at its first step in the second functional, once it is predicted to gain under 4 meV more in the first or 8 meV in the second, and that gain is counted. One that runs out of steps may have up to 50 meV left. The size correction (after Kumagai and Oba) uses a static permittivity of 8.0 to 8.1 by axis.", "The remaining notes are on the crystal's structure and ground state.", "The gap in r²SCAN+rVV10 is typically 20 to 30% too narrow, by our tests."], "caution": "Some of these results are doubtful; see the notes after them.", "structure": {"cell": {"a": 4.086, "c": 6.706}, "sites": [["Mg", "1a", 0, 0, 0], ["Zn", "1b", "1/3", "2/3", 0.4989], ["Se", "1a", 0, 0, 0.6157], ["Se", "1b", "1/3", "2/3", 0.1341]], "relaxed_in": "r²SCAN+rVV10", "starting_structure": "a calculated one from the Open Quantum Materials Database"}, "values": {"host_band_gap_eV": 2.77, "stable_charges": [2, 1, 0, -2], "transition_levels": [{"charges": "+2/+1", "above_valence_band_eV": 0.23, "below_conduction_band_eV": 2.54}, {"charges": "+1/0", "above_valence_band_eV": 0.56, "below_conduction_band_eV": 2.22}, {"charges": "0/-2", "above_valence_band_eV": 2.6, "below_conduction_band_eV": 0.18}], "formation_energy_with_fermi_level_at_valence_band_top_eV": {"+2": 0.67, "+1": 0.91, "0": 1.46, "-2": 6.66}, "formation_energy_with_fermi_level_in_mid_gap_eV": 1.46, "growth_for_these_energies": {"favours_the_defect": "most", "chemical_potentials_from_elements_at_0_K_eV": {"Se": -0.07}, "in_equilibrium_with": ["the phases into which the crystal would decompose, in its place", "solid MgSe from the Materials Project", "solid MgSe₂ from the Materials Project"]}, "opposite_growth": {"chemical_potentials_from_elements_at_0_K_eV": {"Se": -1.66}, "in_equilibrium_with": ["the phases into which the crystal would decompose, in its place", "elemental Zn", "solid ZnSe from the Materials Project"], "adds_to_formation_energy_eV": 1.59}, "unpaired_electrons": {"+2": 0, "+1": 1, "0": 0, "-2": 0}, "capture_of_a_carrier": {"charge_before": 1, "captures": "electron", "zero_phonon_line_eV": 2.22, "relaxation_energy_eV": 0.33, "mean_phonon_energy_meV": 25, "huang_rhys_factor": 13.2, "classical_barrier_to_nonradiative_capture_eV": 2.65, "emission_peak_if_radiative_eV": 1.88, "emission_width_at_300_K_eV": 0.32}}, "ground_state": {"method": "r²SCAN+rVV10", "program": "our DFT code", "energy_above_hull_meV_per_atom": 33, "magnetic_order": "none"}, "notes_on_the_results": {"notes": ["Aligned by the mean electrostatic potential, HSE06's valence-band top lies 0.33 eV below r²SCAN+rVV10's, and its conduction-band bottom 0.21 eV above r²SCAN+rVV10's, whose gap is 2.23 eV with the supercell's settings. Unless it is said below, a deep level stays put while those edges move, so its depth changes by that edge's shift.", "The level (0/−2) takes more than one electron at once (negative U), and there the charge −1 lies 0.16 eV higher with its hole self-trapped (and its self-interaction taken out).", "At a charge of −2, it has 3 Mg at 2.60 to 2.64 Å, 3 Zn at 2.60 to 2.76 Å and 3 Se at 3.06 to 3.10 Å. At a charge of 0, it has 1 Se at 2.40 Å, 2 Zn at 2.42 to 2.64 Å and 1 Mg at 2.68 Å, and one Se atom has moved 1.3 Å away from it. At a charge of +1, with one unpaired electron and 66% of the atoms' spin on two Se, it has 1 Se at 2.32 Å, 1 Zn at 2.46 Å and 1 Mg at 2.76 Å, and one Se atom has moved 1.2 Å away from it. At a charge of +2, it has 2 Se at 2.34 to 2.47 Å and 1 Zn at 2.52 Å, and one Mg atom has moved 1.3 Å away from it.", "These energies put the crystal 33 meV per atom above its competing phases of other formulas, so it is taken as level with them, which narrows the chemical potentials' range or fixes them. From its element at 0 K, whatever else that would form, it costs 0.07 eV less.", "At a charge of +1 the defect can capture an electron from the conduction-band bottom, which frees 2.22 eV. The atoms then move, by 3.3 amu^½ Å in mass-weighted distance, and give 0.33 eV to phonons, so the emission peaks at 1.88 eV. Of that relaxation, 0.11 eV is the correction for the cell's size, mostly for the ions' polarisation beyond it. The motion and its forces are only those within the cell. By the forces that set off that motion, the phonons' mean energy is 25 meV, and so the Huang–Rhys factor is 13. That makes the band 0.22 eV wide at half its height in the cold, and 0.32 eV at 300 K. The two states' parabolas cross 2.7 eV up, which is the classical barrier to capture without light. Any error in HSE06's gap passes into these energies. Stiff modes rule the phonons' mean energy, so the Huang–Rhys factor is a lower bound. In our tests in GaN, this method's emission peaks were 0.15 to 0.9 eV too low.", "That near the valence-band top, and at so high a charge, (+2/+1) may not lie in the gap at all, given the error of the correction for the cell's size. That near the conduction-band bottom, and at so high a charge, (0/−2) may not lie in the gap at all, given the error of the correction for the cell's size.", "With the Fermi level at the valence-band top, the formation energy is 4.22 eV at a charge of −1. By these runs that charge is never stable.", "The level (+2/+1) lies inside r²SCAN's own valence band, and would leave the gap if it moved with that edge to HSE06's. The level (0/−2) lies inside r²SCAN's own conduction band, and would leave the gap if it moved with that edge to HSE06's. Each charge's spin was chosen at a k-point that splits degenerate levels, and in PBEsol unless another came close there, so a higher one may be the true one. Only its likeliest places were calculated, so a lower one may have been missed. Only the nearest neighbours are listed, so longer bonds may be left out. HSE06 often makes so wide a gap too narrow, by a few tenths of an eV or, in the widest, by over 2 eV, so levels may lie further from one edge or both than is given, and one just inside the true gap may be missed. The edges' error also passes into the formation energies of charged states, and of those with a shallow or localised carrier.", "The remaining notes are on the crystal's structure and ground state.", "Another structure of this formula, one from Alexandria in space group Pna2_1, lies 9 meV per atom below the crystal."], "on_the_method": {"known_error": "This sort of defect wasn't checked systematically, but donors' levels deeper than 0.1 eV were 0.4 eV from measured ones on average, and anion vacancies' 0.6 eV; formation energies were 0.5 eV off for Schottky and Frenkel pairs, nearly all in halides, and a like calculation of neutral oxygen vacancies was 0.8 eV off."}}, "run_times": {"this_property": ["Our DFT code, r²SCAN single point, 2 runs (4 atoms): 5 s (450 k-points) and 6 s (144 k-points) on 4 vCPUs (AMD EPYC).", "Our DFT code, r²SCAN single point with band energies, 2 runs (4 atoms, 144 k-points): 4 s (bands at 4 k-points) and 6 s (bands at 82 k-points) on 4 vCPUs (AMD EPYC).", "Our DFT code, HSE06 single point (4 atoms, 144 k-points): 14 s on 16 vCPUs (AMD EPYC).", "Our DFT code, r²SCAN single point with band energies (4 atoms, 240 k-points, bands at 4 k-points): 7 s on 4 vCPUs (AMD EPYC).", "Our DFT code, r²SCAN DFPT Γ-point phonons, permittivity and Born charges with their ground state (4 atoms, 196 k-points, further k-points of its own for the field's response): 58 s on 4 vCPUs (AMD EPYC).", "pydefect, finite-size charge corrections, 26 runs: 2 to 5 s each on 4 vCPUs (AMD EPYC), summing to 65 s.", "Its runs, timed or not, include those on the perfect crystal, and any on an element, but not those behind its hull of competing phases."]}}